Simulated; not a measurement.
{"formula": "Sc3MnC3", "space_group": "Cmcm", "property": "Bader charges", "method": {"name": "r²SCAN, with Bader's analysis of the density", "program": "our DFT code", "known_error": "In our tests on over 100 crystals, our DFT code's and VASP's mean charges of an element differed by 0.01 e in the median, and by about 0.3 e at most, in perchlorates, where our DFT code's match a calculation with all the electrons."}, "notes": ["A Bader charge is not an oxidation state: in a salt it's usually smaller, and in an alloy it also counts how the atoms share the space.", "Our own script averages the atoms' charges, and gives any maximum of the density on a bond between two like atoms of a non-metal or metalloid to those atoms.", "Electrons between the atoms, as in an electride, count as an atom's unless the density has a maximum there.", "The remaining notes are on the crystal's structure and ground state.", "r²SCAN can give a metal moments that are too large, or that the real one lacks, and can choose the wrong order."], "structure": {"cell": {"a": 8.112, "b": 9.675, "c": 4.7}, "sites": [["Sc", "4c", 0, 0.1085, 0.25], ["Sc", "8g", 0.2191, 0.3806, 0.25], ["Mn", "4c", 0, 0.6924, 0.25], ["C", "4c", 0, 0.8787, 0.25], ["C", "8g", 0.2066, 0.6235, 0.25]], "relaxed_in": "r²SCAN", "starting_structure": "a calculated one, made by putting other elements into a structure from the Materials Project or the Crystallography Open Database and relaxing it with the learned potential PET-OMat"}, "values": {"mean_charges_e": {"Sc": 1.69, "Mn": 0.41, "C": -1.82}, "mean_basin_volumes_Å3": {"Sc": 10.2, "Mn": 14.7, "C": 15.6}}, "ground_state": {"method": "r²SCAN", "program": "our DFT code", "energy_above_hull_meV_per_atom": 25, "magnetic_order": "antiferromagnetic"}, "run_times": {"this_property": ["Our DFT code, r²SCAN single point with Bader charges (14 atoms, 512 k-points, spin-polarised): 72 s on 16 vCPUs (AMD EPYC)."]}}